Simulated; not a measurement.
{"formula": "Mg2CoCl6", "space_group": "P-31m", "property": "band gap", "method": {"name": "HSE06, without phonons or spin–orbit coupling", "program": "dft", "known_error": "In our tests on 44 magnetic insulators of 3d metals, HSE06 missed the measured gap, mostly an edge of absorption, by 0.7 eV on average, and was usually too wide."}, "notes": ["Whether the gap is direct is judged in the zone of the magnetic cell, which is twice as large as the crystal's primitive cell and folds its bands.", "Excitations within a partly filled d shell can absorb light far below this gap.", "The remaining notes are on the crystal's structure and ground state.", "r²SCAN+U+rVV10 can choose the wrong magnetic order, or give one to a crystal that really has none."], "values": {"band_gap_eV": 4.54, "gap_type": "direct", "least_direct_gap_eV": 4.54, "sizes_of_the_largest_moments_within_atomic_spheres_μB": {"Co": 2.69}}, "structure": {"cell": {"a": 6.231, "c": 5.799}, "sites": [["Mg", "2c", "1/3", "2/3", 0], ["Co", "1a", 0, 0, 0], ["Cl", "6k", 0.3292, 0, 0.2341]], "relaxed_in": "r²SCAN+U+rVV10 (U = 2.3 eV on Co)", "starting_structure": "a calculated one from the Alexandria database"}, "ground_state": {"method": "r²SCAN+U+rVV10", "program": "dft", "energy_above_hull_meV_per_atom": 2, "band_gap_eV": 3.45, "magnetic_order": "antiferromagnetic"}, "run_times": {"this_property": ["HSE06 single point with band energies (18 atoms, 18 k-points, bands at 4 k-points, spin-polarised): 46 s on 16 vCPUs (Intel Xeon)."]}}